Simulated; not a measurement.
{"formula": "Sc3GaO6", "space_group": "R-3", "property": "point defect", "of": {"defect": "interstitial H"}, "method": {"name": "DD-RSH-CAM supercell at one k-point, with the atoms held where r²SCAN left them after a search in PBEsol, and corrected for its size", "program": "VASP 6.6.1, with our DFT code for the band gap and the permittivities, and pydefect 0.10.1 for the correction", "known_error": "Hydrogen's levels were 0.13 eV from measured ones on average in eight semiconductors, though in wide gaps it came out deep where a shallow state is also seen."}, "notes": ["Charges from +1 to −1 were calculated, in a supercell of 80 atoms whose images lie 10.2 Å apart. There, at one mean-value k-point, away from Γ, VASP relaxed twelve defect structures with PBEsol, and then, with r²SCAN, the best at each charge that the defect held. A relaxation stops, often at its first step in the second functional, once it is predicted to gain under 4 meV more in the first or 8 meV in the second, and that gain is counted. One that runs out of steps may have up to 50 meV left. The size correction (after Kumagai and Oba) uses a static permittivity of 12.9 to 14.4 by axis.", "Only its likeliest places were calculated, so a lower one may have been missed. Only the nearest neighbours are listed, so longer bonds may be left out.", "In our tests on nine oxides of Zn, Cd or main-group metals, DD-RSH-CAM's gap was always wider than the measured one, by 0.7 eV on average. So this gap may be too wide, and levels may lie nearer one edge or both than is given.", "The remaining notes are on the crystal's structure and ground state.", "The gap in r²SCAN is typically 20 to 30% too narrow, by our tests."], "caution": "The crystal's structure or ground state is in some doubt; see the notes after the results.", "values": {"host_band_gap_eV": 7.82, "stable_charges": [1, -1], "transition_levels": [{"charges": "+1/-1", "above_valence_band_eV": 5.15, "below_conduction_band_eV": 2.67}]}, "structure": {"cell": {"a": 8.773, "c": 10.228}, "sites": [["Sc", "18f", 0.0421, 0.2673, 0.2057], ["Ga", "3a", 0, 0, 0], ["Ga", "3b", 0, 0, 0.5], ["O", "18f", 0.0253, 0.2077, 0.4006], ["O", "18f", 0.0272, 0.1867, 0.8791]], "relaxed_in": "r²SCAN", "starting_structure": "a calculated one from the Alexandria database"}, "ground_state": {"method": "r²SCAN", "program": "our DFT code", "energy_above_hull_meV_per_atom": 11, "magnetic_order": "none"}, "notes_on_the_results": {"notes": ["VASP then ran DD-RSH-CAM on three of the defect's structures and on the perfect cell, with the atoms held. Those are the states that were stable in r²SCAN or might become so, and the hybrid hasn't tested any other charge. The valence-band top is the perfect cell's highest level, moved by r²SCAN's step from its k-point to the true top, and the gap of 7.8 eV is DD-RSH-CAM's by our DFT code. DD-RSH-CAM's share of exact exchange falls from 100% at short range to 24% at long range, which is the inverse of the crystal's electronic permittivity, and is half way between at 0.3 Å.", "As the Fermi level rises through the gap, the defect's charge goes from +1 to −1. (+1/−1) lies 5.15 eV above the valence-band top and 2.67 eV below the conduction-band bottom. It takes more than one electron at once (negative U), and there the charge 0 lies 1.34 eV higher.", "Counting from the valence-band top, the study from r²SCAN's energies, in HSE06's gap of 6.3 eV, has (+1/−1) at 4.00 eV. That puts (+1/−1) 2.26 eV below HSE06's conduction-band bottom.", "At a charge of +1, it has 1 O at 0.99 Å. At a charge of −1, it has 3 Sc at 2.06 Å, 6 O at 2.32 Å and 1 Ga at 2.47 Å.", "The remaining notes are on the crystal's structure and ground state.", "Learned potentials relaxed some other structures of this formula and put them higher, and DFT didn't calculate them, so one may still be lower."]}, "run_times": {"this_property": ["Our DFT code, r²SCAN DFPT permittivity and Born charges with their ground state (20 atoms, 54 k-points, further k-points of its own for the field's response): 3 s on one H100 GPU.", "Our DFT code, RPA@r²SCAN dielectric matrix at one q-point with its ground state (20 atoms, 4 k-points, 948 empty bands, 150 eV screening cutoff): 20 s on 16 vCPUs (AMD EPYC).", "Our DFT code, DD-RSH-CAM single point (20 atoms, 3×3×3 k-mesh): 47 s on 16 vCPUs (AMD EPYC).", "Our DFT code, DD-RSH-CAM's screened stand-in single point with band energies (20 atoms, 3×3×3 k-mesh, bands at 4 k-points): 1.7 min on 16 vCPUs (AMD EPYC).", "Our DFT code, r²SCAN single point (20 atoms, 54 k-points): 9 s on 4 vCPUs (Intel Xeon Platinum 8259CL).", "Our DFT code, HSE06 single point with band energies (20 atoms, 3×3×3 k-mesh, bands at 4 k-points): 95 s on 16 vCPUs (Intel Xeon).", "Our DFT code, r²SCAN single point with band energies (20 atoms, 81 k-points, bands at 4 k-points): 8 s on 4 vCPUs (Intel Xeon 6975P-C).", "Our DFT code, r²SCAN DFPT Γ-point phonons, permittivity and Born charges with their ground state (20 atoms, 54 k-points, further k-points of its own for the field's response): 75 s on 4 vCPUs (AMD EPYC 9R45).", "pydefect, finite-size charge corrections, 14 runs: 2 to 3 s each on 4 vCPUs, summing to 32 s.", "Its runs, timed or not, include those on the perfect crystal, and the semilocal search for the defect's structures."]}}